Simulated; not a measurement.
{"formula": "Cu4SnSb", "space_group": "F-43m", "property": "Mössbauer parameters", "of": {"nucleus": "121Sb"}, "method": {"name": "r²SCAN", "program": "dft", "known_error": "In our tests its isomer shifts missed 16 measured ones by 0.5 mm/s on average, and its quadrupole couplings missed 83 measured ones of various elements, three of them Sb's, by 10% in the median."}, "notes": ["The parameters are for atoms at rest. Velocities are for the γ ray of 37.13 keV.", "The isomer shift is against InSb, from the density at the nucleus by a straight line that is fitted to the measured shifts of 16 sites. In our tests that line put InSb itself at +0.47 mm/s, and not at zero. How well it ranks similar crystals hasn't been tested.", "The values leave out spin–orbit coupling."], "values": {"sites": {"Sb": {"isomer_shift_mm_per_s": -3.56, "quadrupole_coupling_mm_per_s": 0}}}, "structure": {"cell": {"a": 7.209}, "sites": [["Cu", "16e", 0.6251, 0.6251, 0.6251], ["Sn", "4a", 0, 0, 0], ["Sb", "4c", 0.25, 0.25, 0.25]], "relaxed_in": "r²SCAN", "starting_structure": "a calculated one from the Alexandria database"}, "ground_state": {"method": "r²SCAN", "program": "dft", "energy_above_hull_meV_per_atom": 167, "magnetic_order": "none"}, "notes_on_the_results": {"notes": ["By Löwdin's projections, Sb's valence shell holds 1.83 s and 3.42 p electrons. These counts move charge from anions to cations, so they compare only between sites with like neighbours, and to about 0.03 electron. In a few test crystals an s electron was worth about −19 mm/s of shift, and a p electron +1."]}, "run_times": {"this_property": ["r²SCAN single point with electric field gradients, 2 runs (6 atoms): 25 s (2,000 k-points) and 44 s (16×16×16 k-mesh) on 4 vCPUs (Intel Xeon).", "r²SCAN single point (6 atoms, 1,024 k-points): 20 s on 4 vCPUs (Intel Xeon).", "Together these used 5.9 vCPU-minutes."]}}